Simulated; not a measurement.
{"step": "Si2Cl6* → 2 SiCl3*", "covered_by": "CO*, 6 in the cell, or 5.2 a nm²", "face": "NiSi₂(111)", "about": "Part of a network of reactions for the thermal atomic layer deposition of NiSi2 on itself. The slab was cut from the crystal at rev-vdW-DF2's lattice (a = 5.437 Å), and is 10.9 Å thick, with its lowest 50% of atoms held and Si outermost. In rev-vdW-DF2 it had the lowest surface energy of 18 endings of 9 low-index faces that aren't polar, each in its smallest cell, at chemical potentials midway between those of the film's equilibria with its two neighbouring solids. In rev-vdW-DF2's tests of this slab with Cl, CO and an adatom, a finer k-mesh than the energies' moved an energy of adsorption by up to 0.02 eV (2.5%), a wider cell (where the site was the same) by 0.009 eV (1.1%), and more held layers by 0.01 eV (1.2%), where the percentages are of those energies' mean size.", "method": "Plane-wave PAW DFT in our DFT code. rev-vdW-DF2 made the structures and vibrations, from starts that learned potentials proposed, and r²SCAN+rVV10, optB88-vdW and RPBE are single points on those structures. optB88-vdW is close kin to rev-vdW-DF2, so their agreement shows little. RPBE has no dispersion, so it binds large fragments too weakly, to the slab and to each other. A star marks what is adsorbed. Energies are electronic, with no zero-point energy unless they say so. PET-MAD ran with D3 dispersion. The slab is Ni36Si72, with its lowest 54 atoms held, in a cell of 1.15 nm² by 30 Å, with a dipole correction. Its k-mesh is 2×2 shifted for structures and 3×3 shifted for energies, which are extrapolated from a Gaussian smearing of 0.2 eV. Each energy had a search for lower electronic states. rev-vdW-DF2's also tested for a magnet, and the other methods have spin only where it found one. In a bond or a structure the slab's atoms are marked (s) and the layer's (l), and z is from the slab's highest atom under the layer alone. Atoms count as bonded within 1.22 times the sum of their covalent radii plus 0.1 Å, and hollows of different stacking aren't told apart. Wavenumbers are with the slab held still, so by the reduced mass the stretch of a bond to one of its atoms is too low, by up to about half where that atom is much the lighter. The layer is held still too, so the stretch of a heavy atom's bond to one of its light atoms can be several times too low. The layer's copies are spectators, and whatever the equation names is added to them. Every structure has that same count, which stay whole on the slab but are arranged anew, and its energy is taken against the layer alone, as its own search arranged it, which needn't be the lowest way. What is added can squeeze the spectators into the rest of a small cell, which can cost more than on a wide face at this coverage. Only a metal atom that is added, bare or in a complex, may bond to spectators, and not if one of its ligands is their like. Any other bond to one counts as another species, and so as another step. Whether such a layer would form, or last at a process's temperature, isn't tested here. Each reactant and product is at its lowest found, in a cell of its own with the whole layer. But Si2Cl6* was sought by landing the free molecule, so a lower form may lie behind a barrier. A path may pass through such a form, and the values still count from the given one.", "the_layer_alone_in_rev-vdW-DF2": {"copies_by_their_bonds": {"C to 1 Si": 4, "C to 1 Ni and 1 Si": 2}}, "search": "The learned potential PET-MAD began 36 scans and 80 guesses with the bonds half made, and refined the lowest. DFT tried 3 of its lowest paths, and a lower one may exist. Moves between sites, of the spectators too, are taken to be faster than the step.", "known_errors": ["Against 15 barriers of small molecules on Ru, Rh, Ir and NiAl, derived from measurements (three are those of functionals that match molecular beams, one of them RPBE), the mean absolute error was 0.41 eV (46% of the mean size) in rev-vdW-DF2, 0.50 (55%) in r²SCAN+rVV10, 0.35 (39%) in optB88-vdW and 0.16 (18%) in RPBE. On average rev-vdW-DF2 put the 7 from the gas 0.56 eV (77%) too low, the 5 splittings on the surface 0.29 eV (31%) too low and the 3 recombinations 0.28 eV (22%) too high. In rev-vdW-DF2, 29 differences between them of over 0.2 eV (0.87 on average) were 58% off, and 86% had the right sign. So rev-vdW-DF2 missed our pass mark (0.2 eV and 25%, with differences under 50% off and 85% right in sign). RPBE met it. Trends between faces are barely tested. No measured case had a halogen, a precursor or a large ligand, or was on Mo or a silicide.", "That check is of clean faces. Among spectators only two values were checked, water's binding among O on Ru and CO's barrier to burning among O on Rh (with 0.44 of a layer, against the measured 0.5), and the mean absolute error was 0.18 eV (20% of the mean size) in rev-vdW-DF2, 0.33 (37%) in r²SCAN+rVV10, 0.18 (21%) in optB88-vdW and 0.27 (30%) in RPBE. These are too few for a pass.", "A lower arrangement may exist. A fragment that is no step's reactant has seldom had such a start.", "Of 161 random states and tops on covered faces, a search twice as long from another seed found one lower by over 0.1 eV for 29 (18%), by 1.12 eV at most, and only a higher one for 25. It found one for 1 of the 2 that had none.", "In 14 random cases with no spin in the narrower cells, VASP's r²SCAN+rVV10 gave the saddles' heights over their two ends within 0.008 eV of this program's on average (1.0% of their mean size), and 0.04 eV at worst."], "outcome": "On the lowest proposed path DFT couldn't converge this step's saddle, so the barrier is only an estimate, which may be too high or too low. The top is no stationary point: DFT relaxed it with its reacting coordinates held where PET-MAD's path was highest, and with springs on any other bond within the adsorbate that was about to part. Its distances from the slab were held too, as a first relaxation slid away from that point or was otherwise unsound. ", "in_rev-vdW-DF2": {"apart": {"Si2Cl6*": "it lies clear of the slab"}, "at_the_top": {"bonds_to_the_slab_Å": "none, and the nearest contact is 3.04 Å", "own_bonds_Å": {"Cl1–Si2": 2.04, "Si2–Cl3": 2.05, "Si2–Cl4": 2.05, "Si2–Si5": 2.61, "Si5–Cl6": 2.06, "Si5–Cl7": 2.06, "Si5–Cl8": 2.06}, "bader_charge_e": -0.01, "bader_charges_e": {"Cl1": -0.7, "Si2": 2.16, "Cl3": -0.71, "Cl4": -0.72, "Si5": 2.1, "Cl6": -0.7, "Cl7": -0.72, "Cl8": -0.71}, "work_function_eV": {"the_layer_alone": 5.04, "with_it": 5.09}, "wavenumbers_cm-1": "4 22 32 36 43 63 72 86 91 108 110 133 158 180 183 201 219 269 420 489 541 562 566 570", "to_the_nearest_spectators_Å": ["Cl7–O(l) 3.16", "Cl4–C(l) 3.23", "Cl3–C(l) 3.28"]}}, "notes": ["The clean face's top is no saddle.", "The two faces' tops are bound in unlike ways, so their difference includes a change of path.", "In RPBE the reactant lies above the free molecule at this structure, so barriers and rates from that state mean little there."], "run_times": ["a search for a fragment's layers with the learned potential PET-MAD (144 atoms): 4,482 s on 16 vCPUs (AMD EPYC).", "anneals by molecular dynamics, and relaxations with a learned potential, and not DFT (120 atoms): 127 s on one shared H100.", "relaxations with a learned potential, and not DFT (120 atoms): 1 s on one shared H100.", "rev-vdW-DF2 relaxation of a slab in our DFT code, 5 runs (120 atoms): 114 to 346 s each on 16 vCPUs (AMD EPYC, Intel Xeon).", "rev-vdW-DF2 single point on a slab in our DFT code, with a search for lower electronic states, 4 runs (120 to 128 atoms): 50 to 947 s each on 16 vCPUs (AMD EPYC, Intel Xeon).", "a search for a fragment's poses with the learned potential PET-MAD (116 atoms): 543 s on 16 vCPUs (Intel Xeon).", "a search for a step's saddles with the learned potential PET-MAD, 2 runs (116 to 128 atoms): 5,556 to 6,800 s each on 16 vCPUs (AMD EPYC, Intel Xeon).", "a search for a fragment's poses among spectators with the learned potential PET-MAD (128 atoms): 456 s on 16 vCPUs (Intel Xeon).", "rev-vdW-DF2 search for a saddle and its ends in our DFT code, with the learned potential PET-MAD choosing the steps (128 atoms): 9,121 s on 16 vCPUs (Intel Xeon).", "r²SCAN+rVV10 single point on a slab in our DFT code, with a search for lower electronic states, 2 runs (120 to 128 atoms): 182 to 336 s each on 16 vCPUs (AMD EPYC, Intel Xeon).", "optB88-vdW single point on a slab in our DFT code, with a search for lower electronic states, 2 runs (120 to 128 atoms): 77 to 111 s each on 16 vCPUs (AMD EPYC, Intel Xeon).", "RPBE single point on a slab in our DFT code, with a search for lower electronic states, 2 runs (120 to 128 atoms): 45 to 59 s each on 16 vCPUs (AMD EPYC).", "rev-vdW-DF2 relaxation of a held top in our DFT code, with the learned potential PET-MAD choosing the steps (128 atoms): 227 s on 16 vCPUs (Intel Xeon).", "rev-vdW-DF2 force constants of an adsorbate by finite differences in our DFT code, 2 runs (128 atoms): 1,120 to 1,138 s each on 16 vCPUs (Intel Xeon)."]}